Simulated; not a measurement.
{"formula": "IrPtIn2", "space_group": "P4/mmm", "property": "relaxed structure and formation energy", "method": {"name": "r²SCAN", "program": "our DFT code", "known_error": "On alloys and other crystals with few anions or none in our tests, it missed measured formation enthalpies by 0.05 eV per atom and volumes by 1.5% on average. Its competing phases and elements may have used any of our builds. Put on one zero, their energies agreed within 0.13 meV per atom in nine of ten, but about one magnetic run in fifty ended in another state."}, "notes": ["A learned potential took the relaxation's first steps, and DFT finished it. No distortion of lower symmetry was looked for, except any that an order of spins or orbitals brings, so the crystal may be unstable against one.", "The values with spin–orbit coupling rest on a further run, with no atom moved. All the others leave it out. In our tests on six compounds, our DFT code and VASP differed by 0.01 eV per atom on average in the coupling's effect on the formation energy.", "The hull is built from a list of measured and predicted phases of these elements, in the same method. Most of those were relaxed by a learned potential and then loosely by DFT, which in a few left the potential's cell as it was.", "In our tests the cohesive energies of 22 transition metals missed by 0.4 eV per atom on average, and a compound carries its elements' errors in proportion.", "The states at the Fermi level are averaged over about 0.1 eV.", "The formation energy is relative to fcc Ir, fcc Pt and tetragonal In.", "Our list of phases has no other structure of this formula, so none was compared."], "structure": {"cell": {"a": 3.04, "c": 7.438}, "sites": [["Ir", "1a", 0, 0, 0], ["Pt", "1b", 0, 0, 0.5], ["In", "2h", 0.5, 0.5, 0.2418]], "relaxed_in": "r²SCAN", "before_relaxation": {"source": "a calculated one from the Alexandria database", "space_group": "P4/mmm", "cell": {"a": 3.067, "c": 7.499}, "sites": [["Ir", "1a", 0, 0, 0], ["Pt", "1b", 0, 0, 0.5], ["In", "2h", 0.5, 0.5, 0.242]]}}, "values": {"formation_energy_eV_per_atom": -0.321, "energy_above_hull_meV_per_atom": 135, "cohesive_energy_eV_per_atom": 4.72, "band_gap_eV": 0.0, "states_at_fermi_level_per_eV_per_atom": 0.23, "unenhanced_sommerfeld_coefficient_mJ_per_K2_per_mol_of_atoms": 0.55, "density_g_per_cm3": 14.91, "volume_Å3_per_atom": 17.18, "magnetic_order": "none", "formation_energy_with_spin_orbit_eV_per_atom": -0.287, "band_gap_with_spin_orbit_eV": 0.0, "states_at_fermi_level_with_spin_orbit_per_eV_per_atom": 0.24, "dimensions_of_bonding": 3, "is_polar": false, "nearest_neighbours_Å": {"Ir–In": 2.8, "Pt–In": 2.88}, "neighbours": {"Ir": "8 In at 2.80 Å and 4 Ir at 3.04 Å [cuboctahedron]", "Pt": "8 In at 2.88 Å and 4 Pt at 3.04 Å [cuboctahedron]", "In": "4 Ir at 2.80 Å, 4 Pt at 2.88 Å and 4 In at 3.04 Å [cuboctahedron]"}, "shortest_distances_of_other_pairs_Å": {"Ir–Pt": 3.72}, "lowest_mixture_of_other_formulas": [{"formula": "PtIn2", "space_group": "Fm-3m", "share_of_atoms": 0.75, "formation_energy_eV_per_atom": -0.608, "structure_is_from": "the Materials Project"}, {"formula": "Ir", "share_of_atoms": 0.25}], "energy_above_that_mixture_meV_per_atom": 135}, "notes_on_the_results": {"notes": ["No lower state came from starting with parallel spins."]}, "run_times": {"relaxation_and_ground_state": ["The learned potential PET-MAD, first guess at the structure, which DFT may not use (4 atoms): 9 s on 4 vCPUs (Intel Xeon).", "Our DFT code, r²SCAN single point, 4 runs (4 atoms): from 7 s (432 k-points, light settings) to 10 s (432 k-points, spin-polarised, light settings) on 4 vCPUs (Intel Xeon), summing to 34 s.", "Our DFT code, r²SCAN relaxation (4 atoms, 576 k-points, 6 steps): 16 s on 4 vCPUs (Intel Xeon).", "Our DFT code, r²SCAN relaxation (4 atoms, 2,904 k-points, 6 steps): 13 s on 16 vCPUs (Intel Xeon).", "Our DFT code, r²SCAN single point with band energies (4 atoms, 648 k-points, bands at 286 k-points): 12 s on 4 vCPUs (Intel Xeon).", "Our DFT code, r²SCAN single point with density of states (4 atoms, 2,000 k-points): 19 s on 4 vCPUs (Intel Xeon).", "Our DFT code, r²SCAN+SOC single point with density of states (4 atoms, 2,000 k-points): 7 s on 16 vCPUs (AMD EPYC).", "Together these used 11 vCPU-minutes."]}}